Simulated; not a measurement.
{"series": "Hf0.5Zr0.5O2 with 4 X on cation sites, in a cell of 32 formula units, as a (111) film at -2% strain", "what_changes": "the element X", "about": "These values are gathered from the members' own records, and the series may have further members that aren't given here. A pair of members is compared in the methods that have both. The methods disagree on it if two put it in opposite orders, each by more than any stated margin, and it's otherwise too close to tell if one is within that margin. Signs are counted likewise. A percentage is null where the mean size is within the margin. Agreement between methods doesn't show that they're right.", "quantities": [{"quantity": "the tetragonal (P4₂/nmc) phase's energy over that of the polar phase in the film's named orientation, in meV per formula unit"}, {"quantity": "the best-oriented polar phase's energy over that of the polar phase in the film's named orientation, in meV per formula unit"}, {"quantity": "the polar phase's gap, in eV", "methods_and_checks": ["DFT, from structures that the learned potential PET-MAD proposed. Each semilocal functional has its own relaxations, and any other method is a single point on those of r²SCAN+rVV10. A film is a bulk cell, strained from its own composition's stress-free polar phase. The gap counts a defect's level. The nearest checks against measurements follow. The HSE06 gap, against a film of Hf0.5Zr0.5O2: 6% too high on 1 value (mark 10%). This met our marks."], "agreement": {"margin": 0.03, "all methods": {"on_each_pair's_order": {"agree": 1, "disagree": 0}}, "r²SCAN against r²SCAN+rVV10": {"on_each_pair's_order": {"agree": 1, "disagree": 0}, "mean_difference": -0.03, "mean_absolute_difference_as_percent_of_the_mean_size": 1.0}, "PBEsol against r²SCAN+rVV10": {"on_each_pair's_order": {"agree": 1, "disagree": 0}, "mean_difference": -0.345, "mean_absolute_difference_as_percent_of_the_mean_size": 11.9}, "LDA against r²SCAN+rVV10": {"on_each_pair's_order": {"agree": 1, "disagree": 0}, "mean_difference": -0.305, "mean_absolute_difference_as_percent_of_the_mean_size": 10.5}, "HSE06 against r²SCAN+rVV10": {"on_each_pair's_order": {"agree": 1, "disagree": 0}, "mean_difference": 1.43, "mean_absolute_difference_as_percent_of_the_mean_size": 49.3}}}, {"quantity": "the barrier to uniform reversal by the tetragonal structure, in meV per formula unit"}, {"quantity": "the barrier to uniform reversal across the cation planes, in meV per formula unit"}, {"quantity": "the barrier on the lowest free path found, in meV per formula unit"}, {"quantity": "the polarisation that reverses by the tetragonal structure, in μC/cm²", "methods_and_checks": ["DFT, from structures that the learned potential PET-MAD proposed. Each semilocal functional has its own relaxations, and any other method is a single point on those of r²SCAN+rVV10. A film is a bulk cell, strained from its own composition's stress-free polar phase. The nearest checks against measurements follow, for r²SCAN+rVV10. The polarisation by the tetragonal route, against spontaneous ones inferred from Y-doped HfO2 films: 12% off on 3 values (mark 20%). This met our marks. That polarisation, against √3 times the remanent one of (111) HfO2 films with Ce, Y or Zr: 2.1 times as large on 5 values (mark 20%); the changes are 46% off; 2 of 2 go the right way. This missed our marks. A remanent value counts only the part of a film that is polar and switches."], "agreement": {"margin": 0.3, "all methods": {"on_each_pair's_order": {"agree": 1, "disagree": 0}}, "r²SCAN against r²SCAN+rVV10": {"on_each_pair's_order": {"agree": 1, "disagree": 0}, "mean_difference": -2.95, "mean_absolute_difference_as_percent_of_the_mean_size": 5.3}, "PBEsol against r²SCAN+rVV10": {"on_each_pair's_order": {"agree": 1, "disagree": 0}, "mean_difference": 0.0, "mean_absolute_difference_as_percent_of_the_mean_size": 0.9}, "LDA against r²SCAN+rVV10": {"on_each_pair's_order": {"agree": 1, "disagree": 0}, "mean_difference": 2.25, "mean_absolute_difference_as_percent_of_the_mean_size": 4.1}}}, {"quantity": "the polarisation that reverses across the cation planes, in μC/cm²", "methods_and_checks": ["DFT, from structures that the learned potential PET-MAD proposed. Each semilocal functional has its own relaxations, and any other method is a single point on those of r²SCAN+rVV10. A film is a bulk cell, strained from its own composition's stress-free polar phase. The nearest checks against measurements follow, for r²SCAN+rVV10. The polarisation by the tetragonal route, against spontaneous ones inferred from Y-doped HfO2 films: 12% off on 3 values (mark 20%). This met our marks. That polarisation, against √3 times the remanent one of (111) HfO2 films with Ce, Y or Zr: 2.1 times as large on 5 values (mark 20%); the changes are 46% off; 2 of 2 go the right way. This missed our marks. A remanent value counts only the part of a film that is polar and switches."], "agreement": {"margin": 0.3, "all methods": {"on_each_pair's_order": {"agree": 1, "disagree": 0}}, "r²SCAN against r²SCAN+rVV10": {"on_each_pair's_order": {"agree": 1, "disagree": 0}, "mean_difference": 2.0, "mean_absolute_difference_as_percent_of_the_mean_size": 3.0}, "PBEsol against r²SCAN+rVV10": {"on_each_pair's_order": {"agree": 1, "disagree": 0}, "mean_difference": 0.35, "mean_absolute_difference_as_percent_of_the_mean_size": 0.8}, "LDA against r²SCAN+rVV10": {"on_each_pair's_order": {"agree": 1, "disagree": 0}, "mean_difference": 0.15, "mean_absolute_difference_as_percent_of_the_mean_size": 1.8}}}]}